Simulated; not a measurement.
{"formula": "C7H6ClNO4S", "space_group": "P-1", "property": "refractive index and optical absorption", "method": {"name": "r²SCAN+rVV10 by independent particles, moved to HSE06's gap, without excitons, local fields, phonons or spin–orbit coupling", "program": "dft", "known_error": "In our tests on three crystals of molecules or rare-gas atoms the refractive index was 6 to 9% too high, partly because their relaxed cells are denser than the measured ones."}, "notes": ["Local fields, which are strong in a molecule or a molecular ion, would lower the index most along its bonds, and can halve the birefringence, though they hardly changed a carbonate's.", "The onsets rest on HSE06's gap, which is too narrow in such crystals, and leave out excitons, which lower a real edge and so take back much of that error, or reverse it. In our two tests, that gap lay 0.3 and 0.4 eV above the measured edge of absorption.", "Coordinates of k are in the reciprocal axes of the conventional cell.", "The remaining notes are on the crystal's structure and ground state.", "In a crystal of molecules, the gap in r²SCAN+rVV10 was typically 35 to 45% narrower than by G₀W₀ in our tests."], "values": {"refractive_index_at_long_wavelengths": 1.81, "electronic_permittivity": 3.27, "refractive_index_at_589_nm": 1.86, "refractive_index_at_589_nm_by_polarisation": {"at 43° from c": 1.57, "at 34° from b": 1.94, "at 40° from a": 2.04}, "birefringence_at_long_wavelengths": 0.415, "birefringence_at_589_nm": 0.471, "abbe_number": 19, "onset_of_direct_absorption_at_1_per_μm_eV": 3.88, "onset_above_band_gap_eV": 0.09, "onset_of_direct_absorption_at_10_per_μm_eV": 3.95, "direct_absorption_at_589_nm_per_μm": 0, "efficiency_of_an_ideal_solar_cell_0.5_μm_thick_by_direct_absorption_percent": 0.1}, "structure": {"cell": {"a": 6.814, "b": 8.124, "c": 8.625, "alpha": 89.23, "beta": 80.8, "gamma": 65}, "sites": [["C", "2i", 0.0152, 0.1106, 0.1626], ["C", "2i", 0.0443, 0.4349, 0.2174], ["C", "2i", 0.1274, 0.5955, 0.6982], ["C", "2i", 0.1432, 0.7558, 0.729], ["C", "2i", 0.1852, 0.1423, 0.0783], ["C", "2i", 0.1998, 0.3058, 0.1015], ["C", "2i", 0.3293, 0.8521, 0.4465], ["H", "2i", -0.0048, 1.0168, 0.8562], ["H", "2i", 0.1876, 0.984, 0.4579], ["H", "2i", 0.2461, 0.4934, 0.6102], ["H", "2i", 0.3058, 0.0419, -0.01], ["H", "2i", 0.3031, 0.7488, 0.3851], ["H", "2i", 0.4751, 0.8667, 0.3877], ["O", "2i", 0.047, 0.3169, 0.6142], ["O", "2i", 0.1435, 0.6703, 0.1563], ["O", "2i", 0.3852, 0.9331, 0.7228], ["O", "2i", 0.4371, 0.3922, 0.3765], ["N", "2i", 0.0483, 0.6079, 0.2558], ["S", "2i", 0.3778, 0.7847, 0.6369], ["Cl", "2i", 0.4136, 0.3325, 0.9878]], "relaxed_in": "r²SCAN+rVV10", "starting_structure": "a measured one from the Crystallography Open Database"}, "ground_state": {"method": "r²SCAN+rVV10", "program": "dft", "energy_above_hull_meV_per_atom": 441, "magnetic_order": "none"}, "notes_on_the_results": {"notes": ["Every transition is moved up by 0.89 eV, which makes the least direct gap 3.86 eV, as in HSE06. The band gap in HSE06 is 3.79 eV, and without phonons nothing is absorbed between the two.", "The transition across r²SCAN+rVV10's least direct gap, at the zone-boundary point k = (0, 0.5, −0.5), is forbidden or nearly so: its Kane energy 2|p|²/m is under 0.01 eV. The first transition at that point whose mean Kane energy is 1 eV or more lies 1.49 eV higher. But absorption is strong just above that gap, so the transition across the least direct gap doesn't describe the edge.", "Some polarisation reaches 1 per μm at 3.86 eV, and at 4.22 eV all of them do, a spread of 0.36 eV. The first polarisation lies at 30° from c and the last at 33° from c, 63° apart.", "Up to 11 eV, the mean ε₂, smoothed by 0.1 eV, has 5 peaks, of which the lowest in energy and the most prominent are 2.3 at 4.5 eV, 3.9 at 5.3 eV, 3.9 at 5.7 eV and 2.4 at 6.3 eV.", "The remaining notes are on the crystal's structure and ground state.", "Its volume ends 6% smaller than in the measured structure from which it began. The calculation leaves out thermal and zero-point expansion."]}, "run_times": {"this_property": ["HSE06 single point with band energies (40 atoms, 24 k-points, bands at 4 k-points): 29 s on 32 vCPUs (AMD EPYC).", "r²SCAN+rVV10 single point with independent-particle optics (40 atoms, 48 k-points, 177 bands, k·p interpolation between the k-points): 34 s on 16 vCPUs (AMD EPYC).", "r²SCAN+rVV10 single point with independent-particle optics (40 atoms, 48 k-points, 1 k-point for the optics, 58 empty bands): 26 s on 16 vCPUs (AMD EPYC).", "Together these used 31 vCPU-minutes."]}}